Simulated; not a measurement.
{"formula": "Rb2Tl2Te2S", "space_group": "C2/m", "property": "band gap", "method": {"name": "HSE06, without phonons or spin–orbit coupling, but for the values that name the coupling", "program": "dft", "known_error": "In our tests HSE06 closed several narrow gaps, of up to 0.3 eV, and an optical one of 0.75 eV. A zero can also be false where the real crystal has a lower symmetry."}, "notes": ["The calculation keeps the crystal's symmetry, so it could miss a gap that needs orbitals or charges to order, or atoms to pair."], "values": {"band_gap_eV": 0.0, "band_gap_with_spin_orbit_eV": 0.0}, "structure": {"cell": {"a": 15.858, "b": 4.701, "c": 8.69, "beta": 124.41}, "sites": [["Rb", "4i", 0.4521, 0, 0.2088], ["Tl", "4i", 0.1914, 0, 0.2887], ["Te", "4i", 0.1652, 0, 0.6255], ["S", "2a", 0, 0, 0]], "relaxed_in": "r²SCAN+rVV10", "starting_structure": "a calculated one from the Alexandria database"}, "ground_state": {"method": "r²SCAN+rVV10", "program": "dft", "energy_above_hull_meV_per_atom": 49, "band_gap_eV": 0.0, "band_gap_with_spin_orbit_eV": 0.0, "magnetic_order": "none"}, "notes_on_the_results": {"notes": ["The valence and conduction bands overlap, by at least 0.19 eV.", "When HSE06 is made self-consistent with spin–orbit coupling, any gap is still under 0.05 eV."]}, "run_times": {"this_property": ["HSE06 single point with band energies (7 atoms, 60 k-points, bands at 6 k-points): 26 s on 16 vCPUs (Intel Xeon).", "HSE06+SOC single point with band energies (7 atoms, 60 k-points, bands at 3 k-points): 3.4 min on 16 vCPUs (Intel Xeon).", "Together these used 62 vCPU-minutes."]}}